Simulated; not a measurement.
{"formula": "LuH2", "space_group": "Fm-3m", "property": "relaxed structure and ground state", "method": {"name": "r²SCAN+D3", "program": "dft", "in_general": "The crystal is relaxed with density functional theory in a plane-wave PAW code, using r²SCAN+D3, with spin. That is r²SCAN, a meta-GGA functional, with the D3(BJ) correction for dispersion forces. DFT starts from a learned potential's guess (PET-MAD or PET-OMat) where that lies near the starting structure, and from the starting structure too where the guess goes far. A few collinear magnetic orders are tried wherever a moment survives, and the relaxation keeps the starting symmetry unless such an order lowers it. All this is at 0 K, for perfectly ordered crystals, without zero-point energy, spin–orbit coupling or a Hubbard U. D3 adds an attraction between pairs of atoms, whose strength goes by their elements and their numbers of neighbours. It is used with Becke–Johnson damping and without its three-body term. D4 has one, but its pair terms differ too, since they depend on charges and have other fitted numbers. In the binding between layers, chains or molecules, that difference outweighed the triples in about half of 38 crystals that we compared. For some elements the pairs' strength can change abruptly with the number of neighbours, which put steps of up to 75 meV per atom in the energies of their measured crystals as we scaled the cells. Such steps turned up with Cr, Mn, Fe, Co, Ni, Ge, Mo, Tc, Ru, Pd, In, Sn, W, Re, Tl and Pb, though seldom with some of them."}, "values": {"volume_Å3_per_atom": 10.22, "density_g_per_cm3": 9.59, "formation_energy_eV_per_atom": -0.795, "band_gap_eV": 0.0, "magnetic_order": "none"}, "structure": {"cell": {"a": 4.968}, "sites": [["Lu", "4a", 0, 0, 0], ["H", "8c", 0.25, 0.25, 0.25]], "relaxed_in": "r²SCAN+D3", "starting_structure": "a measured one from the Crystallography Open Database", "before_relaxation": {"space_group": "Fm-3m", "cell": {"a": 5.033}, "sites": [["Lu", "4a", 0, 0, 0], ["H", "8c", 0.25, 0.25, 0.25]]}}, "measured": ["Measured at an unlisted temperature: a = 5.033 Å (Wyckoff, Crystal Structures, volume 1, 1963; COD 9009021). The relaxed volume is 3.8% smaller."], "notes_on_the_results": {"notes": ["Relaxed LuH₂: space group Fm-3m, 3 atoms in the primitive cell, 10.22 Å³ per atom, 9.59 g/cm³", "Neighbours: Lu has 8 H at 2.15 Å and 12 Lu at 3.51 Å [LuH₈ cube]. H has 4 Lu at 2.15 Å.", "Formation energy: −0.795 eV per atom, from hcp Lu (space group P6_3/mmc, ferromagnetic in r²SCAN+D3, unlike the real metal; the moments lower it by about 25 meV per atom) and H₂ molecules.", "Magnetism: no moments. No lower state came from starting with parallel spins.", "Band gap (r²SCAN+D3): none, so it is a metal. The density of states at the Fermi level, averaged over about 0.1 eV, is 0.18 per eV per atom."]}, "run_times": {"this_calculation": ["r²SCAN+D3 single point, 4 runs (3 atoms): from 3 s (10×10×10 k-mesh, light settings) to 5 s (7×7×7 k-mesh, spin-polarised) on 4 vCPUs (Intel Xeon), summing to 16 s.", "r²SCAN+D3 relaxation, 2 runs (3 atoms): 5 s (11×11×11 k-mesh, 5 steps) and 7 s (19×19×19 k-mesh, 4 steps) on 4 vCPUs (Intel Xeon).", "r²SCAN+D3 single point with band energies (3 atoms, 11×11×11 k-mesh, bands at 232 k-points): 4 s on 4 vCPUs (Intel Xeon).", "s-dftd3, D3 dispersion energies at several volumes (3 atoms): 1 s on 4 vCPUs (AMD EPYC).", "Together these used 2.2 vCPU-minutes."]}}